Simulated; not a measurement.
{"material": "Cd(0001) on Li₃PO₄(010) (lithiophosphate structure)", "family": "metal films on oxides and halides", "design": {"metal": "Cd(0001)", "substrate": "Li3PO4(010)"}, "interface": "Cd(0001) on Li₃PO₄(010) (lithiophosphate structure)", "metal_structure": "hcp", "model": "A clean film on a clean face, at 0 K. It is strained to a common cell with at least six of its atoms to a layer, and never to a smaller one or a multiple of that, even where the two lattices match, so it usually meets the face at many different sites. The work of adhesion is the work to part them, or twice the metal's surface energy if that is less. The contact angle follows from it by the Young–Dupré equation.", "method": "r²SCAN+rVV10 with PAW at 450 eV, in the DFT code. The learned potential PET-MAD searched for the face's reconstruction and the film's placing, and DFT relaxed the lowest that it found, with the ceramic's lower half held and the film's outer layers rigid. There is no dipole correction. Each material's crystal and surface energy, and an insulator's band edges, were calculated once beforehand, and aren't among this design's timed runs.", "check_against_measurements": {"summary": "The work of adhesion was compared with published wetting, mostly read at second hand (Harding 1970, Ogino 1973, Li 1992, Gladkikh 2015, and others). Nearly all is of liquid drops, whose works were divided by 0.78, the median ratio of the liquids' measured tensions to the calculated surface energies. On 46 pairs, changes were 0.73 J/m² off, against 0.84 for predicting none, but changes of substrate alone were no better than predicting none, and Fe, Co and Ni on silica came out about 1 J/m² too low. So the least change is supported only for a change of metal. A single contact angle, fitted to all pairs, does better, at 0.60. Pairs that reacted in the laboratory were left out, though some are allowed here, such as Ti on MgO. The angle was not scored, and the height and the barrier are unchecked. Three pairs that were found later, on Y₂O₃ and BaTiO₃, were missed by 0.4 to 0.6 J/m², and leave those figures nearly as they are. Only 16 of the listed crystals were compared, so the rest are unchecked, as are films of Sb, Bi and compounds.", "properties": {"work of adhesion": {"bar": "missed, with an error in a change of 0.73 J/m² where at most 0.45 was allowed, and 73% of signs right where 80% were needed", "least_change_taken_as_resolved": "0.8 J/m²"}}, "failed": {"a work of adhesion's change between two substrates": "an error in a change of 0.68 J/m², against a bar of 0.45 and 0.60 for predicting no change"}}, "work_of_adhesion_J_per_m2": 0.39, "work_to_part_J_per_m2": 0.39, "work_to_part_before_sides_relax_J_per_m2": 0.45, "work_to_part_by_PET_MAD_J_per_m2": 0.18, "given_back_as_sides_relax_J_per_m2": {"film": 0.03, "ceramic": 0.02}, "contact_angle_degrees": 98, "metal_surface_energy_J_per_m2": 0.46, "ceramic_surface_energy_mean_of_both_faces_J_per_m2": 0.69, "first_layer_above_highest_ceramic_atom_angstrom": 2.98, "first_layer_to_nearest_ceramic_atom": {"Cd–Li": {"least_angstrom": 3.22, "mean_angstrom": 3.43, "film_atoms": 15, "film_atoms_near_the_least": 12, "near_means_within_angstrom": 0.35}, "Cd–O": {"least_angstrom": 2.55, "mean_angstrom": 3.44, "film_atoms": 15, "film_atoms_near_the_least": 2, "near_means_within_angstrom": 0.35}, "Cd–P": {"least_angstrom": 3.48, "mean_angstrom": 4.34, "film_atoms": 15, "film_atoms_near_the_least": 3, "near_means_within_angstrom": 0.35}}, "in_the_top_angstrom_of_a_cell_of_the_bare_face": "3 O, 3 Li and 1 P", "area_angstrom2": 116.6, "film_principal_strains": [0.0449, -0.0252], "angle_as_laid_between_film_shortest_in_plane_bond_and_face_shortest_repeat_degrees": 8.0, "k_mesh": [4, 2, 1], "electron_barrier_with_HSE06_edges_eV": 4.19, "ceramic_HSE06_gap_on_its_mesh_eV": 8.09, "barrier_range_over_the_middle_atoms_eV": 0.2, "barrier_definition": "The bulk's HSE06 conduction edge, lined up on the electrostatic potential at the slab's middle atoms, less the slab's r²SCAN+rVV10 Fermi level. The range is the span of those atoms' line-ups. That span is between single sites of a thin, relaxed slab, and isn't the mean's error. In 173 test designs the innermost atoms alone moved the mean by at most about 0.25 eV.", "bulk_HSE06_and_r2SCAN_edges_seconds_on_16_CPUs": 37, "crystals": ["Li₃PO₄ is indexed in Pmn21, with a = 6.056 Å, b = 5.193 Å, c = 4.814 Å, as DFT relaxed it. It started from the Crystallography Open Database's entry 9012500, which PET-MAD relaxed first."], "structure_relaxed_by_PET_MAD": {"cell_angstrom": [[4.814, 6.056, 0.0], [-9.628, 12.112, 0.0], [0.0, 0.0, 30.943]], "elements": ["Li", "Li", "Li", "Li", "Li", "Li", "Li", "Li", "O", "O", "O", "O", "O", "O", "O", "O", "O", "O", "O", "O", "P", "P", "P", "P", "Li", "Li", "Li", "Li", "O", "O", "O", "O", "O", "O", "O", "O", "Li", "Li", "Li", "Li", "P", "P", "P", "P", "O", "O", "O", "O", "O", "O", "O", "O", "O", "O", "O", "O", "Li", "Li", "Li", "Li", "Li", "Li", "Li", "Li", "Li", "Li", "Li", "Li", "Li", "Li", "Li", "Li", "O", "O", "O", "O", "O", "O", "O", "O", "O", "O", "O", "O", "P", "P", "P", "P", "Li", "Li", "Li", "Li", "O", "O", "O", "O", "O", "O", "O", "O", "Li", "Li", "Li", "Li", "P", "P", "P", "P", "O", "O", "O", "O", "O", "O", "O", "O", "O", "O", "O", "O", "Li", "Li", "Li", "Li", "Li", "Li", "Li", "Li", "Cd", "Cd", "Cd", "Cd", "Cd", "Cd", "Cd", "Cd", "Cd", "Cd", "Cd", "Cd", "Cd", "Cd", "Cd", "Cd", "Cd", "Cd", "Cd", "Cd", "Cd", "Cd", "Cd", "Cd", "Cd", "Cd", "Cd", "Cd", "Cd", "Cd", "Cd", "Cd", "Cd", "Cd", "Cd", "Cd", "Cd", "Cd", "Cd", "Cd", "Cd", "Cd", "Cd", "Cd", "Cd", "Cd", "Cd", "Cd", "Cd", "Cd", "Cd", "Cd", "Cd", "Cd", "Cd", "Cd", "Cd", "Cd", "Cd", "Cd"], "positions_angstrom": [[-4.736, 7.551, 5.554], [-4.736, 13.607, 5.554], [0.079, 1.494, 5.554], [0.079, 7.551, 5.554], [-4.736, 10.615, 5.559], [-4.736, 16.672, 5.559], [0.078, 4.559, 5.559], [0.078, 10.615, 5.559], [-2.878, 7.336, 5.5], [-2.878, 13.392, 5.5], [-7.692, 13.392, 5.5], [1.936, 7.336, 5.5], [-2.877, 10.831, 5.501], [-7.691, 10.831, 5.501], [1.937, 4.775, 5.501], [-2.877, 4.775, 5.501], [-0.82, 6.057, 6.161], [-0.82, 12.113, 6.161], [-5.634, 12.113, 6.161], [3.994, 6.057, 6.161], [-2.374, 6.056, 6.186], [-2.374, 12.112, 6.186], [-7.188, 12.112, 6.186], [2.44, 6.056, 6.186], [-2.407, 9.084, 6.254], [-2.407, 15.14, 6.254], [2.407, 3.028, 6.254], [2.407, 9.084, 6.254], [-0.439, 9.084, 6.551], [-5.253, 9.084, 6.551], [-5.253, 15.14, 6.551], [-0.439, 3.028, 6.551], [-2.839, 6.055, 7.674], [-2.839, 12.112, 7.674], [-7.653, 12.112, 7.674], [1.975, 6.055, 7.674], [-4.811, 6.056, 7.948], [-4.811, 12.112, 7.948], [-9.625, 12.112, 7.948], [0.003, 6.056, 7.948], [-4.763, 9.084, 8.024], [-4.763, 15.14, 8.024], [0.051, 3.028, 8.024], [0.051, 9.084, 8.024], [-3.226, 9.085, 8.049], [-3.226, 15.141, 8.049], [1.588, 3.029, 8.049], [1.588, 9.085, 8.049], [-0.468, 7.818, 8.741], [-5.282, 7.818, 8.741], [-5.282, 13.874, 8.741], [-0.468, 1.761, 8.741], [-0.468, 10.351, 8.741], [-5.282, 10.351, 8.741], [-5.282, 16.407, 8.741], [-0.468, 4.295, 8.741], [-2.399, 7.553, 8.813], [-2.399, 13.609, 8.813], [-7.213, 13.609, 8.813], [2.415, 7.553, 8.813], [-2.399, 10.615, 8.813], [-7.213, 10.615, 8.813], [2.415, 4.559, 8.813], [-2.399, 4.559, 8.813], [-4.8, 7.583, 10.604], [-4.813, 13.645, 10.608], [0.008, 1.527, 10.605], [0.018, 7.584, 10.6], [-4.807, 10.578, 10.609], [-4.805, 16.641, 10.604], [0.008, 4.525, 10.606], [0.012, 10.587, 10.605], [-2.87, 7.331, 10.696], [-2.877, 13.382, 10.706], [-7.683, 13.374, 10.698], [1.952, 7.322, 10.695], [-2.868, 10.844, 10.705], [-7.68, 10.835, 10.7], [1.948, 4.785, 10.698], [-2.87, 4.794, 10.696], [-0.813, 6.06, 11.385], [-0.812, 12.121, 11.397], [-5.628, 12.109, 11.395], [4.005, 6.05, 11.395], [-2.351, 6.062, 11.408], [-2.351, 12.114, 11.416], [-7.168, 12.107, 11.412], [2.466, 6.054, 11.41], [-2.382, 9.081, 11.471], [-2.415, 15.138, 11.488], [2.394, 3.026, 11.481], [2.418, 9.086, 11.471], [-0.418, 9.083, 11.737], [-5.253, 9.068, 11.778], [-5.247, 15.16, 11.777], [-0.419, 3.023, 11.75], [-2.842, 6.065, 12.885], [-2.837, 12.112, 12.893], [-7.665, 12.101, 12.886], [1.975, 6.055, 12.886], [-4.797, 6.05, 13.184], [-4.798, 12.118, 13.165], [-9.629, 12.116, 13.172], [0.01, 6.054, 13.158], [-4.764, 9.104, 13.244], [-4.783, 15.12, 13.252], [0.038, 3.022, 13.234], [0.049, 9.085, 13.217], [-3.219, 9.076, 13.276], [-3.234, 15.141, 13.301], [1.59, 3.023, 13.277], [1.6, 9.09, 13.258], [-0.458, 7.808, 13.915], [-5.293, 7.847, 13.996], [-5.3, 13.842, 13.928], [-0.474, 1.745, 13.928], [-0.469, 10.358, 13.912], [-5.266, 10.386, 13.931], [-5.308, 16.386, 13.994], [-0.476, 4.3, 13.925], [-2.318, 7.567, 13.922], [-2.366, 13.618, 13.933], [-7.178, 13.619, 13.922], [2.465, 7.581, 13.914], [-2.325, 10.584, 13.915], [-7.149, 10.603, 13.93], [2.423, 4.546, 13.921], [-2.342, 4.543, 13.911], [-2.366, 16.63, 17.222], [-3.27, 13.804, 17.168], [0.502, 16.999, 16.846], [-4.262, 19.047, 16.941], [-5.194, 16.222, 16.487], [-1.336, 19.458, 17.061], [-6.177, 21.464, 17.001], [-7.134, 18.621, 17.226], [-3.244, 21.848, 17.143], [-8.113, 23.89, 17.163], [-9.103, 21.052, 16.899], [-5.208, 24.282, 16.974], [-10.027, 26.243, 16.495], [-11.02, 23.488, 17.099], [-7.205, 26.737, 17.213], [-2.634, 18.424, 19.903], [-3.594, 15.591, 19.887], [0.254, 18.812, 19.856], [-4.56, 20.823, 19.851], [-5.498, 17.983, 19.83], [-1.653, 21.237, 19.871], [-6.475, 23.251, 19.88], [-7.45, 20.436, 19.898], [-3.59, 23.651, 19.896], [-8.421, 25.689, 19.896], [-9.372, 22.852, 19.845], [-5.512, 26.08, 19.868], [-0.686, 15.972, 19.798], [-11.291, 25.284, 19.88], [-7.454, 28.524, 19.89], [-2.312, 16.593, 22.658], [-3.275, 13.767, 22.658], [0.576, 16.997, 22.658], [-4.238, 19.015, 22.658], [-5.201, 16.189, 22.658], [-1.35, 19.419, 22.658], [-6.164, 21.438, 22.658], [-7.126, 18.612, 22.658], [-3.275, 21.842, 22.658], [-8.089, 23.86, 22.658], [-9.052, 21.034, 22.658], [-5.201, 24.264, 22.658], [-10.015, 26.283, 22.658], [-10.978, 23.456, 22.658], [-7.126, 26.686, 22.658], [-2.633, 18.342, 25.443], [-3.596, 15.516, 25.443], [0.255, 18.746, 25.443], [-4.559, 20.765, 25.443], [-5.522, 17.939, 25.443], [-1.67, 21.169, 25.443], [-6.484, 23.187, 25.443], [-7.447, 20.361, 25.443], [-3.596, 23.591, 25.443], [-8.41, 25.61, 25.443], [-9.373, 22.784, 25.443], [-5.522, 26.014, 25.443], [-0.708, 15.92, 25.443], [-11.299, 25.206, 25.443], [-7.447, 28.436, 25.443]]}, "structure_relaxed_by_DFT": {"cell_angstrom": [[4.814, 6.056, 0.0], [-9.628, 12.112, 0.0], [0.0, 0.0, 30.943]], "elements": ["Li", "Li", "Li", "Li", "Li", "Li", "Li", "Li", "O", "O", "O", "O", "O", "O", "O", "O", "O", "O", "O", "O", "P", "P", "P", "P", "Li", "Li", "Li", "Li", "O", "O", "O", "O", "O", "O", "O", "O", "Li", "Li", "Li", "Li", "P", "P", "P", "P", "O", "O", "O", "O", "O", "O", "O", "O", "O", "O", "O", "O", "Li", "Li", "Li", "Li", "Li", "Li", "Li", "Li", "Li", "Li", "Li", "Li", "Li", "Li", "Li", "Li", "O", "O", "O", "O", "O", "O", "O", "O", "O", "O", "O", "O", "P", "P", "P", "P", "Li", "Li", "Li", "Li", "O", "O", "O", "O", "O", "O", "O", "O", "Li", "Li", "Li", "Li", "P", "P", "P", "P", "O", "O", "O", "O", "O", "O", "O", "O", "O", "O", "O", "O", "Li", "Li", "Li", "Li", "Li", "Li", "Li", "Li", "Cd", "Cd", "Cd", "Cd", "Cd", "Cd", "Cd", "Cd", "Cd", "Cd", "Cd", "Cd", "Cd", "Cd", "Cd", "Cd", "Cd", "Cd", "Cd", "Cd", "Cd", "Cd", "Cd", "Cd", "Cd", "Cd", "Cd", "Cd", "Cd", "Cd", "Cd", "Cd", "Cd", "Cd", "Cd", "Cd", "Cd", "Cd", "Cd", "Cd", "Cd", "Cd", "Cd", "Cd", "Cd", "Cd", "Cd", "Cd", "Cd", "Cd", "Cd", "Cd", "Cd", "Cd", "Cd", "Cd", "Cd", "Cd", "Cd", "Cd"], "positions_angstrom": [[-4.736, 7.551, 5.554], [-4.736, 13.607, 5.554], [0.079, 1.494, 5.554], [0.079, 7.551, 5.554], [-4.736, 10.615, 5.559], [-4.736, 16.672, 5.559], [0.078, 4.559, 5.559], [0.078, 10.615, 5.559], [-2.878, 7.336, 5.5], [-2.878, 13.392, 5.5], [-7.692, 13.392, 5.5], [1.936, 7.336, 5.5], [-2.877, 10.831, 5.501], [-7.691, 10.831, 5.501], [1.937, 4.775, 5.501], [-2.877, 4.775, 5.501], [-0.82, 6.057, 6.161], [-0.82, 12.113, 6.161], [-5.634, 12.113, 6.161], [3.994, 6.057, 6.161], [-2.374, 6.056, 6.186], [-2.374, 12.112, 6.186], [-7.188, 12.112, 6.186], [2.44, 6.056, 6.186], [-2.407, 9.084, 6.254], [-2.407, 15.14, 6.254], [2.407, 3.028, 6.254], [2.407, 9.084, 6.254], [-0.439, 9.084, 6.551], [-5.253, 9.084, 6.551], [-5.253, 15.14, 6.551], [-0.439, 3.028, 6.551], [-2.839, 6.055, 7.674], [-2.839, 12.112, 7.674], [-7.653, 12.112, 7.674], [1.975, 6.055, 7.674], [-4.811, 6.056, 7.948], [-4.811, 12.112, 7.948], [-9.625, 12.112, 7.948], [0.003, 6.056, 7.948], [-4.763, 9.084, 8.024], [-4.763, 15.14, 8.024], [0.051, 3.028, 8.024], [0.051, 9.084, 8.024], [-3.226, 9.085, 8.049], [-3.226, 15.141, 8.049], [1.588, 3.029, 8.049], [1.588, 9.085, 8.049], [-0.468, 7.818, 8.741], [-5.282, 7.818, 8.741], [-5.282, 13.874, 8.741], [-0.468, 1.761, 8.741], [-0.468, 10.351, 8.741], [-5.282, 10.351, 8.741], [-5.282, 16.407, 8.741], [-0.468, 4.295, 8.741], [-2.399, 7.553, 8.813], [-2.399, 13.609, 8.813], [-7.213, 13.609, 8.813], [2.415, 7.553, 8.813], [-2.399, 10.615, 8.813], [-7.213, 10.615, 8.813], [2.415, 4.559, 8.813], [-2.399, 4.559, 8.813], [-4.801, 7.589, 10.622], [-4.817, 13.653, 10.628], [0.006, 1.532, 10.622], [0.015, 7.59, 10.618], [-4.809, 10.572, 10.627], [-4.805, 16.638, 10.62], [0.007, 4.525, 10.621], [0.012, 10.584, 10.62], [-2.873, 7.33, 10.697], [-2.881, 13.381, 10.706], [-7.686, 13.374, 10.699], [1.949, 7.322, 10.696], [-2.875, 10.847, 10.705], [-7.685, 10.839, 10.699], [1.942, 4.79, 10.696], [-2.874, 4.798, 10.696], [-0.815, 6.06, 11.388], [-0.817, 12.121, 11.395], [-5.631, 12.109, 11.395], [4.002, 6.05, 11.396], [-2.355, 6.063, 11.417], [-2.357, 12.114, 11.424], [-7.172, 12.107, 11.42], [2.461, 6.055, 11.418], [-2.386, 9.083, 11.495], [-2.413, 15.138, 11.504], [2.394, 3.032, 11.499], [2.418, 9.089, 11.49], [-0.422, 9.086, 11.739], [-5.256, 9.066, 11.785], [-5.256, 15.166, 11.78], [-0.425, 3.027, 11.748], [-2.847, 6.067, 12.89], [-2.841, 12.113, 12.9], [-7.669, 12.103, 12.891], [1.97, 6.056, 12.89], [-4.813, 6.055, 13.191], [-4.811, 12.118, 13.183], [-9.641, 12.115, 13.19], [-0.004, 6.057, 13.182], [-4.771, 9.104, 13.257], [-4.79, 15.123, 13.258], [0.026, 3.026, 13.238], [0.039, 9.09, 13.225], [-3.224, 9.08, 13.285], [-3.239, 15.14, 13.296], [1.581, 3.03, 13.28], [1.592, 9.091, 13.264], [-0.472, 7.814, 13.918], [-5.298, 7.845, 14.001], [-5.311, 13.844, 13.927], [-0.484, 1.746, 13.923], [-0.478, 10.366, 13.911], [-5.277, 10.388, 13.936], [-5.309, 16.387, 13.999], [-0.494, 4.3, 13.926], [-2.333, 7.571, 13.964], [-2.374, 13.624, 13.966], [-7.195, 13.627, 13.957], [2.451, 7.582, 13.959], [-2.344, 10.589, 13.967], [-7.162, 10.6, 13.961], [2.418, 4.546, 13.963], [-2.363, 4.543, 13.957], [-2.328, 16.586, 17.184], [-3.255, 13.762, 17.128], [0.533, 16.958, 16.875], [-4.234, 19.018, 16.949], [-5.179, 16.196, 16.543], [-1.31, 19.436, 17.052], [-6.142, 21.434, 16.981], [-7.111, 18.592, 17.132], [-3.239, 21.821, 17.107], [-8.09, 23.852, 17.098], [-9.064, 21.021, 16.928], [-5.195, 24.266, 17.019], [-10.006, 26.232, 16.561], [-10.983, 23.452, 17.057], [-7.159, 26.697, 17.148], [-2.647, 18.413, 19.822], [-3.611, 15.58, 19.832], [0.246, 18.802, 19.811], [-4.568, 20.822, 19.828], [-5.519, 17.988, 19.805], [-1.665, 21.232, 19.822], [-6.487, 23.243, 19.828], [-7.458, 20.432, 19.82], [-3.599, 23.654, 19.828], [-8.428, 25.678, 19.828], [-9.382, 22.85, 19.815], [-5.525, 26.076, 19.827], [-0.707, 15.966, 19.814], [-11.296, 25.267, 19.809], [-7.466, 28.506, 19.815], [-2.318, 16.609, 22.466], [-3.281, 13.783, 22.466], [0.571, 17.013, 22.466], [-4.243, 19.031, 22.466], [-5.206, 16.205, 22.466], [-1.355, 19.435, 22.466], [-6.169, 21.454, 22.466], [-7.132, 18.628, 22.466], [-3.281, 21.858, 22.466], [-8.095, 23.876, 22.466], [-9.058, 21.05, 22.466], [-5.206, 24.28, 22.466], [-10.02, 26.299, 22.466], [-10.983, 23.472, 22.466], [-7.132, 26.702, 22.466], [-2.639, 18.358, 25.252], [-3.602, 15.532, 25.252], [0.25, 18.762, 25.252], [-4.564, 20.781, 25.252], [-5.527, 17.955, 25.252], [-1.676, 21.184, 25.252], [-6.49, 23.203, 25.252], [-7.453, 20.377, 25.252], [-3.602, 23.607, 25.252], [-8.416, 25.626, 25.252], [-9.378, 22.8, 25.252], [-5.527, 26.029, 25.252], [-0.713, 15.936, 25.252], [-11.304, 25.222, 25.252], [-7.453, 28.452, 25.252]]}, "run_times": ["search of a film's placings with PET-MAD (188 atoms): 140 s on 16 vCPUs (AMD EPYC).", "r²SCAN+rVV10 relaxation of a slab, 5 runs (60 to 188 atoms): 64 to 797 s each on 16 vCPUs (AMD EPYC, Intel Xeon).", "r²SCAN+rVV10 levels of a slab (188 atoms): 170 s on 16 vCPUs (AMD EPYC)."]}